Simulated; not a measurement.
{"formula": "NaAg2AlF6", "space_group": "R-3", "property": "refractive index and optical absorption", "method": {"name": "r²SCAN by independent particles, moved to HSE06's gap, without excitons, local fields, phonons or spin–orbit coupling", "program": "dft", "known_error": "In our tests on 54 crystals with direct gaps over 1.2 eV, it missed the refractive index measured below the gap by 3% on average, while Abbe numbers were about a quarter too high, and absorption near the edge was often only half the measured."}, "notes": ["The onsets rest on HSE06's gap, which is too narrow in such halides, and leave out excitons, which lower a real edge and so take back part of that error. In our tests on five, that gap lay from 1.5 eV under the measured edge of absorption to 0.3 above it.", "The remaining notes are on the crystal's structure and ground state.", "r²SCAN puts Cu's and Ag's filled d levels too high, so such a compound's gap is typically 1 to 2 eV too narrow, and can close."], "caution": "Some of these results are doubtful; see the notes after them.", "structure": {"cell": {"a": 5.623, "c": 13.551}, "sites": [["Na", "3a", 0, 0, 0], ["Ag", "6c", 0, 0, 0.2513], ["Al", "3b", 0, 0, 0.5], ["F", "18f", 0.0412, 0.4456, 0.2434]], "relaxed_in": "r²SCAN", "starting_structure": "a calculated one, made by putting other elements into a structure from the Materials Project or the Crystallography Open Database and relaxing it with the learned potential PET-OMat"}, "values": {"refractive_index_at_long_wavelengths": 1.54, "electronic_permittivity": 2.37, "refractive_index_at_589_nm": 1.55, "birefringence_at_long_wavelengths": 0.004, "birefringence_at_589_nm": 0.005, "abbe_number": 67, "onset_of_direct_absorption_at_1_per_μm_eV": 5.09, "onset_above_band_gap_eV": 0.63, "onset_of_direct_absorption_at_10_per_μm_eV": 7.34, "direct_absorption_at_589_nm_per_μm": 0, "efficiency_of_an_ideal_solar_cell_0.5_μm_thick_by_direct_absorption_percent": 0.0}, "ground_state": {"method": "r²SCAN", "program": "dft", "energy_above_hull_meV_per_atom": 0, "magnetic_order": "none"}, "notes_on_the_results": {"notes": ["Every transition is moved up by 1.56 eV, which makes the least direct gap 4.70 eV, as in HSE06. The band gap in HSE06 is 4.46 eV, and without phonons nothing is absorbed between the two.", "The transition across r²SCAN's least direct gap, at Γ, is forbidden or nearly so: its Kane energy 2|p|²/m is under 0.01 eV. The first transition at that point whose mean Kane energy is 1 eV or more lies 2.29 eV higher.", "Direct absorption that is under 1 per μm, but can still matter in a thick piece, begins at the least direct gap of 4.70 eV.", "The polarisations' onsets lie close together: their spread, from where one reaches 1 per μm to where all do, is 0.03 eV.", "Up to 12 eV, the mean ε₂, smoothed by 0.1 eV, has a peak of 2.1 at 11.1 eV.", "Spin–orbit coupling, which is left out, narrows the least direct gap by 0.19 eV, and may move the onsets by as much."]}, "run_times": {"this_property": ["HSE06 single point (10 atoms, 4×4×4 k-mesh): 9 s on 16 vCPUs (Intel Xeon).", "r²SCAN single point with independent-particle optics (10 atoms, 5×5×5 k-mesh, 75 bands, k·p interpolation between the k-points): 23 s on 4 vCPUs (Intel Xeon).", "r²SCAN single point with independent-particle optics (10 atoms, 5×5×5 k-mesh, 1 k-point for the optics, 16 empty bands): 10 s on 4 vCPUs (Intel Xeon).", "Together these used 4.6 vCPU-minutes."]}}